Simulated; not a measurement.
{"formula": "Rb2ZnNp3O12", "space_group": "C2/m", "property": "Mössbauer parameters", "of": {"nucleus": "237Np"}, "method": {"name": "r²SCAN", "program": "dft", "known_error": "In our tests its isomer shifts missed 6 measured ones by 6 mm/s on average, of a range of 92."}, "notes": ["The parameters are for atoms at rest. They are calculated with harder PAW data than usual. Velocities are for the γ ray of 59.54 keV. They are calculated without the U, on the structure and in the magnetic order that r²SCAN+U gave. The coupling is eQVzz, for the ground level's tabulated quadrupole moment Q of +3886 mb (Stone, IAEA, INDC(NDS)-0833, 2021). A site's number counts its element's sites in the structure's order.", "The isomer shift is against NpAl₂, from the density at the nucleus by a straight line that is fitted to the measured shifts of 6 sites. So few sites, of which only one is in a metal, make the known error itself unsure. The one of Np(VI) was missed by 16 mm/s when it was left out of the fit. We haven't compared this nucleus's calculated couplings with measured ones.", "Spin–orbit coupling is left out, which can move the gradients at and beside Np. In our tests it moved some heavy elements' by next to nothing, and Bi's in Bi₂Se₃ by over half.", "The gradients are those of the magnetic state, whose order, uneven filling of the orbitals or slight distortion can give a site a gradient or an asymmetry that the structure's symmetry forbids.", "The remaining notes are on the crystal's structure and ground state.", "The ground state's moments on neptunium are the spins alone, without the orbital moments that spin–orbit coupling brings. The real moments on neptunium, and their order, may be quite different, or they may vanish.", "With spin–orbit coupling a gap in r²SCAN+U is usually too narrow, so it needn't be nearer the real one than the gap without.", "r²SCAN+U can choose the wrong magnetic order, or give one to a crystal that really has none.", "With a U, an order of the f orbitals can distort a crystal far more than it really does."], "caution": "The crystal's structure or ground state is in some doubt; see the notes after the results.", "structure": {"cell": {"a": 12.498, "b": 7.925, "c": 7.311, "beta": 120.55}, "sites": [["Rb", "4i", 0.3637, 0, 0.6055], ["Zn", "2a", 0, 0, 0], ["Np", "2c", 0, 0, 0.5], ["Np", "4e", 0.25, 0.25, 0], ["O", "4i", 0.0631, 0, 0.3174], ["O", "4i", 0.3188, 0, 0.0628], ["O", "8j", 0.1279, 0.19, 0.0617], ["O", "8j", 0.1316, 0.198, 0.6831]], "relaxed_in": "r²SCAN+U (U = 1 eV on Np)", "starting_structure": "a calculated one from the Alexandria database"}, "values": {"sites": {"Np1": {"isomer_shift_mm_per_s": -59, "quadrupole_coupling_mm_per_s": null}, "Np2": {"isomer_shift_mm_per_s": -81, "quadrupole_coupling_mm_per_s": null}}, "mean_isomer_shift_mm_per_s": -74}, "ground_state": {"method": "r²SCAN+U", "program": "dft", "energy_above_hull_meV_per_atom": 62, "magnetic_order": "ferromagnetic", "kind_of_order_is_decided_in_this_method": false}, "notes_on_the_results": {"notes": ["At Np1 the calculation gives a quadrupole coupling eQVzz of +122.79 mm/s, from Vzz = +62.8 towards a neighbouring O and η = 0.29, with Vzz in 10²¹ V/m².", "At Np2 the calculation gives a quadrupole coupling eQVzz of +152.95 mm/s, from Vzz = +78.2 towards a neighbouring O and η = 0.28, with Vzz in 10²¹ V/m².", "No quadrupole coupling is given as a value, since the f shell may be partly filled, and this calculation can't be relied on for which of its orbitals are filled.", "No hyperfine field is given, since at Np it usually comes mostly from the 5f electrons' orbital moment, which needs spin–orbit coupling.", "The remaining notes are on the crystal's structure and ground state.", "The crystal's relaxation began in space group R-3m with 18 atoms in the primitive cell, and didn't keep that symmetry.", "The magnetic order is undecided, since the lowest states are too close to rank with confidence. The spins lie 7.3 Å or more apart and hardly couple, so they would be paramagnetic at all but the lowest temperatures.", "The electrons with a U may settle in several states, and this is the lowest that a search found in this cell."]}, "run_times": {"this_property": ["r²SCAN single point (18 atoms, 36 k-points, spin-polarised): 90 s on 4 vCPUs (Intel Xeon).", "r²SCAN single point (18 atoms, 5×5×5 k-mesh, spin-polarised): 88 s on 16 vCPUs (Intel Xeon).", "r²SCAN single point with electric field gradients (18 atoms, 5×5×5 k-mesh, spin-polarised, 800 eV cutoff): 2.8 min on 16 vCPUs (Intel Xeon).", "Together these used 75 vCPU-minutes."]}}